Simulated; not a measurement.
{"formula": "Co3TeO8", "space_group": "R-3m", "property": "magnetocrystalline anisotropy and orbital moments", "method": {"name": "r²SCAN with spin–orbit coupling", "program": "dft", "known_error": "Our tests hardly cover such a crystal, and so don't give its error."}, "notes": ["These values belong to the calculated collinear order, which may well not be the real one, and another order would have others.", "The finest k-mesh has 343 points, with a smearing of 0.1 eV.", "The anisotropy is for 0 K, and includes the dipolar energy.", "An element's sites are numbered as they come in the structure.", "The remaining notes are on the crystal's structure and ground state.", "r²SCAN+U can choose the wrong magnetic order, or give one to a crystal that really has none."], "caution": "Some of these results are doubtful; see the notes after them.", "values": {"spin_magnetisation_T": 0.09}, "structure": {"cell": {"a": 5.657, "c": 14.363}, "sites": [["Co", "9d", 0.5, 0, 0.5], ["Te", "3a", 0, 0, 0], ["O", "6c", 0, 0, 0.227], ["O", "18h", 0.1522, 0.8478, 0.0883]], "relaxed_in": "r²SCAN+U (U = 2.3 eV on Co)", "starting_structure": "a calculated one from the Alexandria database"}, "ground_state": {"method": "r²SCAN+U", "program": "dft", "energy_above_hull_meV_per_atom": 140, "magnetic_order": "ferromagnetic"}, "notes_on_the_results": {"notes": ["These values may be far off, even in sign, since it is an insulator whose Co has 3 of one spin's d orbitals, and 3 of the other's, over 80% full.", "The anisotropy is from self-consistent runs with spin–orbit coupling, since second variation fails for it. In r²SCAN, without the coupling, the spin moments within atomic spheres are Co 0.22, O1 0.14 μB. This calculation leaves out the U, so its moments and gap differ from the ground state's. Without spin–orbit coupling, and on a rough k-mesh, the gap is about 0.1 eV, though the ground state's bands touch or overlap between its points. With the coupling, the narrowest in the self-consistent runs is 0.12 eV.", "The easy axis comes out as c. Spins at right angles to it, along a, cost 0.294 meV per magnetic atom more, so K = 1.06 MJ/m³. In our tests on insulators semilocal functionals have missed by as much as this K, so which direction is easiest is in some doubt.", "No orbital moments are given, since they come from second variation, which fails for this crystal.", "The anisotropy field 2|K|/M would be 30.5 T and the hardness 13.17, but no field, magnetic hardness or energy product is given as a value where μ₀M is under 0.2 T.", "In the self-consistent runs the spins cant by up to 8°.", "The remaining notes are on the crystal's structure and ground state.", "Another structure of this formula, one from the Materials Project in space group P6_3mc, lies 52 meV per atom below the crystal.", "The crystal comes out as a metal with its U, which suits insulators: a U favours moments, and an order of charges or orbitals that would open a gap can be missed."]}, "run_times": {"this_property": ["r²SCAN single point with force-theorem magnetic anisotropy, stopped by an error (12 atoms, 5×5×5 k-mesh, spin-polarised): 11 s on 16 vCPUs (Intel Xeon).", "r²SCAN single point, 2 runs (12 atoms, spin-polarised): 27 s (5×5×5 k-mesh) and 56 s (7×7×7 k-mesh) on 4 vCPUs (Intel Xeon).", "pymatgen, Ewald sums of magnetic dipoles: 1 s on 4 vCPUs (AMD EPYC).", "r²SCAN+SOC single point, 4 runs (12 atoms, 7×7×7 k-mesh): 40 s to 2.8 min each on 16 vCPUs, summing to 7.9 min.", "Together these used 2.2 vCPU-hours."]}}